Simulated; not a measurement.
{"material": "MnSb on 4H-SiC(000-1)", "family": "contacts to silicon carbide", "design": {"semiconductor": "4H-SiC", "face": "(000-1)", "contact": "MnSb"}, "method": "Our DFT code. The contact is strained by up to 7% to fit the semiconductor's face, in up to eight orientations. For each, the learned potential PET-MAD searches where the two crystals end and how their outer atoms lie. Cells are ranked by its interface energy plus its energy for straining 1 nm of the contact. The lowest four, of those within 0.4 J/m² of the lowest, are relaxed in r²SCAN with PAW at 480 eV. Each alternates semiconductor and contact, with no vacuum and two interfaces, which are searched separately. Unless the face is polar, its barrier is the mean of the two. The electrostatic potential in the semiconductor's middle places the bulk's HSE06 band edges against r²SCAN's Fermi level, and the result is the mean over the cells. A cell's k-mesh is shifted to leave out the zone's centre and its other high-symmetry points, so that r²SCAN's narrow gap holds the Fermi level back less. VASP supplied the edges' small steps from the k-mesh to the true extrema, and the valence edge's rise by spin–orbit coupling.", "check_against_measurements": {"summary": "This method failed its comparison with measurements on such contacts. Against 8 published barriers of cleanly laid or reacted contacts on bare 6H-SiC, it was 0.39 eV off (root mean square), and 0.18 eV too high on average. Seven more, on oxygen-covered 3C-SiC, were 0.71 eV too low. Over all 15, the difference between two contacts was 0.51 eV off, which is worse than the 0.41 eV of predicting none, and had the right sign in only 12 of 23 pairs that differ by 0.2 eV or more. Most compounds, and interface energies, are unchecked. The calculated gaps are 0.11 to 0.14 eV under the measured ones in Hara's thesis (Kyoto University). So these values are this method's, and aren't known to be a real contact's.", "properties": {}}, "no_result": "1 of its 1 cells gave no result, as their electrons didn't reach self-consistency, their distances or energies were impossible, or their runs were lost.", "run_times": ["structure search with the learned potential PET-MAD (158 atoms): 846 s on 16 vCPUs (AMD EPYC)."]}